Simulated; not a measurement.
{"material": "amorphous Ti₀.₈Zr₀.₂O₂ on Si₃Ge", "family": "amorphous insulators on silicon, germanium and other cubic channels", "design": {"channel": "Si3Ge", "host": "Ti", "guest": "Zr", "share": 0.2, "nitrogen": 0}, "what": "one periodic stack of amorphous Ti₀.₈Zr₀.₂O₂ and Si₃Ge(001), with two interfaces", "formula": "Ti32Zr8Ge24O96Si64", "method": "A stack is periodic, with two abrupt interfaces on Si₃Ge(001), and has no native oxide, interlayer, hydrogen or fixed charge. The insulator has just enough extra anions to take the electrons of the faces' cut bonds. The channel is an unstrained, ordered cell of eight atoms, and not a random alloy. The insulator was melted and quenched between the faces by the learned potential PET-MAD, with every mass set to 25 u, under restraints that keep the channel whole, its back bonds free of anions, the anions apart and the film unpolarised. Then r²SCAN relaxed it for up to about eight steps at one k-point, with the channel's inner planes held, and lined up the two sides by the potentials at their atoms. The insulator's edges are medians over 6 cells of the glass alone, which PET-MAD quenched and r²SCAN relaxed. They are from PBE0 with 1/ε∞ of exact exchange, in one snapshot of PET-MAD's zero-point and 300 K vibrations. The channel's edges are HSE06's at r²SCAN's lattice, with the valence edge raised as spin–orbit coupling raises r²SCAN's. The code is our DFT code, but for the channel's lattice and spin–orbit shift and the glass's ε∞, which are VASP's.", "check_against_measurements": {"summary": "This method failed its check, against internal photoemission from one group on 12 channels and photoemission from seven groups on silicon. Between channels, a change in the insulator's conduction edge over the channel's valence edge was 0.68 eV off (root mean square), where 0.5 was allowed and predicting no change gives 0.70. A change of insulator was 0.69 eV off for electrons, against 0.64, and 0.87 for holes, against 0.92. Without silica, both were about twice as far off as predicting no change. Against internal photoemission, the conduction edges of insulators other than silica lay 0.5 eV too low on silicon, on average, and 0.5 eV too high on germanium. Barriers for holes were 0.7 eV too high on average, and Al₂O₃'s and HfO₂'s on silicon 0.9 to 2.3 eV too high. Nine of the alloy channels weren't compared, SiGe among them. The channel's gap, which the barrier for electrons subtracts, is unchecked, as are the density, the permittivity and the bonds.", "properties": {}}, "caveats": ["The potential feels no long-range field, and it sets where the ions near the interface end up, and so the interface's dipole. Melting eight pairs again in r²SCAN moved their mean barriers by up to 0.7 eV, and the standard errors leave that out.", "A stack has a gap if r²SCAN gives it over 0.3 eV at its one k-point. The others are averaged in, and the mean is unsound if they are the majority.", "By our own rule, a cell is partly crystallised if its cations' strongest Bragg peak is over half a perfect crystal's. Glassy ones have 0.15 to 0.4 of it, and some lie between.", "The hybrid's gaps of these glasses can miss those of real films by about 2 eV either way. Silica's is 9.9 eV against a measured 8.9 (Afanas'ev and Stesmans, 2000)."], "against_photoemission": "This very pair wasn't compared. In the check's TiO₂ on Si, the barrier for holes is 1.13 eV above one group's measured value. This design may miss by another amount.", "this_stack": {"electron_barrier_ev": 0.376, "hole_barrier_ev": 3.488, "r2scan_gap_at_one_k_point_ev": 0.439}, "mean_of_all_stacks": {"electron_barrier_ev": 0.273, "hole_barrier_ev": 3.592, "percent_with_a_gap": 50.0}, "partly_crystallised": false, "strongest_bragg_peak_of_the_cations": 0.164, "mean_atom_of_the_channel_faces": {"bonds_to_insulator_anions": 2.062, "bonds_to_insulator_cations": 0.0, "bonds_along_the_face": 0.0, "share_with_under_four_bonds": 0.0}, "largest_force_left_ev_angstrom": 0.097, "quench_ps": 14.4, "structure_from_learned_potential": {"lattice_angstrom": [[10.99, 0.0, 0.0], [0.0, 10.99, 0.0], [0.0, 0.0, 31.036]], "sites_fractional": [["Si", 0.9969, 0.9919, 0.4514], ["Si", 0.2741, 0.2853, 0.4383], ["Si", 0.9822, 0.4768, 0.454], ["Si", 0.281, 0.7484, 0.4392], ["Si", 0.4659, 0.9727, 0.445], ["Si", 0.7735, 0.2687, 0.4473], ["Si", 0.4803, 0.4888, 0.4412], ["Si", 0.7879, 0.7876, 0.4479], ["Ge", 0.1198, 0.3852, 0.4001], ["Si", 0.3767, 0.1272, 0.4001], ["Ge", 0.1269, 0.8701, 0.4041], ["Si", 0.389, 0.6259, 0.392], ["Ge", 0.6262, 0.3696, 0.4026], ["Si", 0.8852, 0.1278, 0.4036], ["Ge", 0.6287, 0.878, 0.4037], ["Si", 0.8852, 0.6305, 0.4066], ["Si", 0.0011, 0.2512, 0.3556], ["Ge", 0.2474, 0.0009, 0.3559], ["Si", 0.0016, 0.7491, 0.3569], ["Ge", 0.2501, 0.5037, 0.3529], ["Si", 0.5019, 0.2487, 0.3551], ["Ge", 0.7539, 0.0057, 0.3569], ["Si", 0.5111, 0.7568, 0.3531], ["Ge", 0.7533, 0.5052, 0.3582], ["Si", 0.1236, 0.1264, 0.3098], ["Si", 0.3764, 0.3736, 0.3098], ["Si", 0.1236, 0.6264, 0.3098], ["Si", 0.3764, 0.8736, 0.3098], ["Si", 0.6236, 0.1264, 0.3098], ["Si", 0.8764, 0.3736, 0.3098], ["Si", 0.6236, 0.6264, 0.3098], ["Si", 0.8764, 0.8736, 0.3098], ["Si", 0.9986, 0.0014, 0.2666], ["Si", 0.2514, 0.2486, 0.2666], ["Si", 0.9986, 0.5014, 0.2666], ["Si", 0.2514, 0.7486, 0.2666], ["Si", 0.4986, 0.0014, 0.2666], ["Si", 0.7514, 0.2486, 0.2666], ["Si", 0.4986, 0.5014, 0.2666], ["Si", 0.7514, 0.7486, 0.2666], ["Ge", 0.1236, 0.3736, 0.2223], ["Si", 0.3764, 0.1264, 0.2223], ["Ge", 0.1236, 0.8736, 0.2223], ["Si", 0.3764, 0.6264, 0.2223], ["Ge", 0.6236, 0.3736, 0.2223], ["Si", 0.8764, 0.1264, 0.2223], ["Ge", 0.6236, 0.8736, 0.2223], ["Si", 0.8764, 0.6264, 0.2223], ["Si", 0.9986, 0.2486, 0.1771], ["Ge", 0.2514, 0.0014, 0.1771], ["Si", 0.9986, 0.7486, 0.1771], ["Ge", 0.2514, 0.5014, 0.1771], ["Si", 0.4986, 0.2486, 0.1771], ["Ge", 0.7514, 0.0014, 0.1771], ["Si", 0.4986, 0.7486, 0.1771], ["Ge", 0.7514, 0.5014, 0.1771], ["Si", 0.1236, 0.1264, 0.1328], ["Si", 0.3764, 0.3736, 0.1328], ["Si", 0.1236, 0.6264, 0.1328], ["Si", 0.3764, 0.8736, 0.1328], ["Si", 0.6236, 0.1264, 0.1328], ["Si", 0.8764, 0.3736, 0.1328], ["Si", 0.6236, 0.6264, 0.1328], ["Si", 0.8764, 0.8736, 0.1328], ["Si", 0.9955, 0.0035, 0.0885], ["Si", 0.2442, 0.2525, 0.0893], ["Si", 0.0008, 0.5, 0.0878], ["Si", 0.2473, 0.7498, 0.0885], ["Si", 0.4963, 0.0074, 0.0896], ["Si", 0.7442, 0.2513, 0.0903], ["Si", 0.4933, 0.5078, 0.0889], ["Si", 0.7459, 0.7511, 0.0914], ["Ge", 0.1135, 0.3621, 0.0401], ["Si", 0.3715, 0.1344, 0.0464], ["Ge", 0.1109, 0.8659, 0.0446], ["Si", 0.3732, 0.6349, 0.0415], ["Ge", 0.597, 0.3581, 0.0484], ["Si", 0.8639, 0.1261, 0.0456], ["Ge", 0.6127, 0.8689, 0.0479], ["Si", 0.8651, 0.6256, 0.0485], ["Si", 0.9467, 0.2662, 0.9975], ["Ge", 0.2597, 0.9837, 0.0055], ["Si", 0.9597, 0.7624, 0.0019], ["Ge", 0.2637, 0.4849, 0.9979], ["Si", 0.447, 0.2686, 0.9923], ["Ge", 0.7524, 0.9767, 0.0019], ["Si", 0.4776, 0.7799, 0.997], ["Ge", 0.7405, 0.4819, 0.0086], ["Ti", 0.9192, 0.238, 0.8947], ["Ti", 0.0068, 0.4494, 0.6842], ["O", 0.9542, 0.1088, 0.8593], ["O", 0.6792, 0.2355, 0.6539], ["O", 0.6008, 0.5556, 0.6566], ["O", 0.3734, 0.8791, 0.9858], ["Ti", 0.1349, 0.4179, 0.8928], ["Ti", 0.3891, 0.896, 0.7638], ["O", 0.1019, 0.3001, 0.6898], ["Ti", 0.915, 0.7581, 0.9103], ["Ti", 0.4463, 0.0027, 0.853], ["O", 0.3378, 0.2534, 0.9545], ["Ti", 0.3183, 0.7316, 0.5984], ["Ti", 0.9715, 0.4482, 0.5619], ["O", 0.2522, 0.653, 0.4772], ["O", 0.9851, 0.6186, 0.6756], ["O", 0.2579, 0.0062, 0.8654], ["O", 0.8867, 0.8944, 0.4618], ["O", 0.9079, 0.848, 0.6506], ["Zr", 0.1568, 0.8577, 0.8535], ["O", 0.826, 0.389, 0.5549], ["O", 0.998, 0.0963, 0.627], ["Zr", 0.2785, 0.3651, 0.6845], ["Ti", 0.1504, 0.1614, 0.5271], ["Ti", 0.5231, 0.6705, 0.6993], ["O", 0.3517, 0.3165, 0.7462], ["O", 0.2239, 0.4863, 0.941], ["O", 0.3337, 0.3915, 0.5518], ["Ti", 0.0208, 0.12, 0.8063], ["O", 0.4969, 0.0257, 0.4917], ["Zr", 0.2535, 0.1426, 0.9109], ["Ti", 0.5995, 0.0901, 0.6578], ["O", 0.4659, 0.8528, 0.8842], ["O", 0.6826, 0.205, 0.78], ["O", 0.8719, 0.3777, 0.4538], ["O", 0.5048, 0.5528, 0.4874], ["O", 0.7576, 0.2188, 0.9047], ["O", 0.8611, 0.384, 0.9918], ["O", 0.1694, 0.7487, 0.636], ["Ti", 0.401, 0.4139, 0.9156], ["O", 0.8027, 0.5127, 0.7972], ["Ti", 0.5972, 0.5694, 0.5964], ["O", 0.0931, 0.4809, 0.8384], ["O", 0.358, 0.8707, 0.5722], ["O", 0.6101, 0.4032, 0.593], ["O", 0.3663, 0.3945, 0.4556], ["Ti", 0.8624, 0.0076, 0.6099], ["Ti", 0.6019, 0.1778, 0.9148], ["O", 0.1116, 0.2554, 0.8955], ["O", 0.7372, 0.7688, 0.9034], ["O", 0.3968, 0.6978, 0.6533], ["O", 0.198, 0.038, 0.9571], ["Ti", 0.6194, 0.8888, 0.9098], ["O", 0.6737, 0.9973, 0.9514], ["O", 0.4589, 0.5753, 0.903], ["O", 0.6024, 0.3761, 0.7204], ["Ti", 0.7444, 0.8031, 0.5496], ["O", 0.1563, 0.8064, 0.7234], ["O", 0.7299, 0.9857, 0.6497], ["O", 0.6876, 0.5464, 0.9584], ["O", 0.7873, 0.1337, 0.5792], ["O", 0.3374, 0.5897, 0.8125], ["O", 0.3705, 0.8606, 0.4548], ["O", 0.4785, 0.0783, 0.6195], ["O", 0.3011, 0.0309, 0.7501], ["Zr", 0.8174, 0.325, 0.7728], ["O", 0.886, 0.327, 0.8348], ["O", 0.9766, 0.3868, 0.6283], ["O", 0.9328, 0.1859, 0.7648], ["O", 0.2961, 0.1229, 0.5542], ["Ti", 0.8786, 0.4919, 0.8556], ["O", 0.5376, 0.0805, 0.7122], ["O", 0.4576, 0.6261, 0.5725], ["O", 0.7184, 0.523, 0.8729], ["Ti", 0.3953, 0.697, 0.8557], ["O", 0.9341, 0.6478, 0.87], ["O", 0.298, 0.3684, 0.8748], ["O", 0.6185, 0.019, 0.8714], ["O", 0.8902, 0.7913, 0.7382], ["O", 0.971, 0.6032, 0.5864], ["Ti", 0.7908, 0.8623, 0.6974], ["O", 0.5579, 0.7565, 0.9536], ["Ti", 0.0028, 0.7127, 0.63], ["Ti", 0.6325, 0.0616, 0.7604], ["Ti", 0.7079, 0.2563, 0.5527], ["Ti", 0.6421, 0.5635, 0.8107], ["O", 0.389, 0.525, 0.7105], ["Ti", 0.4839, 0.4409, 0.7531], ["Zr", 0.2429, 0.6648, 0.6931], ["O", 0.5315, 0.9487, 0.7902], ["O", 0.6469, 0.7778, 0.6947], ["Zr", 0.3432, 0.5527, 0.5227], ["O", 0.2318, 0.6394, 0.5635], ["O", 0.6222, 0.9034, 0.5604], ["O", 0.1928, 0.5061, 0.6614], ["O", 0.249, 0.7226, 0.8815], ["O", 0.0214, 0.4876, 0.5046], ["O", 0.8781, 0.8913, 0.5683], ["O", 0.0125, 0.8749, 0.8916], ["Ti", 0.6273, 0.6173, 0.9121], ["O", 0.4233, 0.145, 0.8168], ["O", 0.5478, 0.4307, 0.808], ["Zr", 0.3952, 0.2629, 0.5873], ["O", 0.2418, 0.2497, 0.6298], ["O", 0.7591, 0.9869, 0.736], ["O", 0.7378, 0.7442, 0.4946], ["O", 0.0547, 0.0484, 0.4963], ["O", 0.0709, 0.273, 0.5639], ["O", 0.0596, 0.9537, 0.797], ["Zr", 0.471, 0.0035, 0.5549], ["Ti", 0.3097, 0.1767, 0.7789], ["O", 0.1662, 0.1995, 0.8053], ["O", 0.958, 0.4185, 0.9041], ["O", 0.4418, 0.3326, 0.6507], ["O", 0.7279, 0.2285, 0.495], ["O", 0.5454, 0.1989, 0.5546], ["O", 0.5345, 0.3278, 0.9026], ["O", 0.4241, 0.4239, 0.9854], ["O", 0.9608, 0.1958, 0.9528], ["O", 0.0979, 0.723, 0.8057], ["O", 0.8645, 0.8653, 0.9822], ["O", 0.5687, 0.2033, 0.9729], ["O", 0.1539, 0.5439, 0.7431], ["O", 0.5711, 0.6829, 0.8425], ["O", 0.3983, 0.7636, 0.7288], ["Ti", 0.0726, 0.2435, 0.6278], ["O", 0.5753, 0.599, 0.7534], ["Ti", 0.5983, 0.3769, 0.6603], ["O", 0.9962, 0.6914, 0.9578], ["Ti", 0.038, 0.8198, 0.7607], ["O", 0.8856, 0.4066, 0.7181], ["O", 0.3344, 0.8397, 0.815], ["Ti", 0.1766, 0.573, 0.7991], ["O", 0.7192, 0.6705, 0.5835], ["O", 0.4374, 0.1031, 0.9014], ["O", 0.206, 0.2416, 0.4823]]}, "structure_after_r2scan": {"lattice_angstrom": [[10.99, 0.0, 0.0], [0.0, 10.99, 0.0], [0.0, 0.0, 31.036]], "sites_fractional": [["Si", 0.9947, 0.9873, 0.4474], ["Si", 0.2769, 0.2831, 0.4359], ["Si", 0.9847, 0.4728, 0.4505], ["Si", 0.2832, 0.7479, 0.4376], ["Si", 0.4697, 0.97, 0.442], ["Si", 0.7757, 0.268, 0.4434], ["Si", 0.4827, 0.4874, 0.4372], ["Si", 0.7878, 0.7836, 0.4433], ["Ge", 0.1216, 0.3815, 0.3984], ["Si", 0.3795, 0.1251, 0.3992], ["Ge", 0.1276, 0.8669, 0.403], ["Si", 0.3892, 0.6261, 0.3906], ["Ge", 0.6275, 0.3677, 0.4004], ["Si", 0.8865, 0.1264, 0.4018], ["Ge", 0.6289, 0.8753, 0.4013], ["Si", 0.8884, 0.6284, 0.4048], ["Si", 0.0008, 0.2501, 0.3542], ["Ge", 0.248, 0.0004, 0.3553], ["Si", 0.0021, 0.7486, 0.3554], ["Ge", 0.2505, 0.5036, 0.3519], ["Si", 0.5014, 0.2478, 0.3539], ["Ge", 0.7543, 0.0056, 0.3554], ["Si", 0.5104, 0.7559, 0.3516], ["Ge", 0.7548, 0.5054, 0.3569], ["Si", 0.1236, 0.1264, 0.3098], ["Si", 0.3764, 0.3736, 0.3098], ["Si", 0.1236, 0.6264, 0.3098], ["Si", 0.3764, 0.8736, 0.3098], ["Si", 0.6236, 0.1264, 0.3098], ["Si", 0.8764, 0.3736, 0.3098], ["Si", 0.6236, 0.6264, 0.3098], ["Si", 0.8764, 0.8736, 0.3098], ["Si", 0.9986, 0.0014, 0.2666], ["Si", 0.2514, 0.2486, 0.2666], ["Si", 0.9986, 0.5014, 0.2666], ["Si", 0.2514, 0.7486, 0.2666], ["Si", 0.4986, 0.0014, 0.2666], ["Si", 0.7514, 0.2486, 0.2666], ["Si", 0.4986, 0.5014, 0.2666], ["Si", 0.7514, 0.7486, 0.2666], ["Ge", 0.1236, 0.3736, 0.2223], ["Si", 0.3764, 0.1264, 0.2223], ["Ge", 0.1236, 0.8736, 0.2223], ["Si", 0.3764, 0.6264, 0.2223], ["Ge", 0.6236, 0.3736, 0.2223], ["Si", 0.8764, 0.1264, 0.2223], ["Ge", 0.6236, 0.8736, 0.2223], ["Si", 0.8764, 0.6264, 0.2223], ["Si", 0.9986, 0.2486, 0.1771], ["Ge", 0.2514, 0.0014, 0.1771], ["Si", 0.9986, 0.7486, 0.1771], ["Ge", 0.2514, 0.5014, 0.1771], ["Si", 0.4986, 0.2486, 0.1771], ["Ge", 0.7514, 0.0014, 0.1771], ["Si", 0.4986, 0.7486, 0.1771], ["Ge", 0.7514, 0.5014, 0.1771], ["Si", 0.1236, 0.1264, 0.1328], ["Si", 0.3764, 0.3736, 0.1328], ["Si", 0.1236, 0.6264, 0.1328], ["Si", 0.3764, 0.8736, 0.1328], ["Si", 0.6236, 0.1264, 0.1328], ["Si", 0.8764, 0.3736, 0.1328], ["Si", 0.6236, 0.6264, 0.1328], ["Si", 0.8764, 0.8736, 0.1328], ["Si", 0.9981, 0.0008, 0.0886], ["Si", 0.2466, 0.2499, 0.0888], ["Si", 0.0034, 0.498, 0.0876], ["Si", 0.2502, 0.746, 0.0888], ["Si", 0.4984, 0.0066, 0.0895], ["Si", 0.7464, 0.249, 0.0898], ["Si", 0.497, 0.5037, 0.0886], ["Si", 0.7482, 0.7486, 0.0914], ["Ge", 0.1191, 0.3622, 0.0388], ["Si", 0.3742, 0.1323, 0.045], ["Ge", 0.114, 0.8615, 0.0452], ["Si", 0.3774, 0.6318, 0.0413], ["Ge", 0.6012, 0.3564, 0.0463], ["Si", 0.8702, 0.1252, 0.0449], ["Ge", 0.6168, 0.8683, 0.0479], ["Si", 0.8685, 0.6238, 0.0479], ["Si", 0.9561, 0.2637, 0.9968], ["Ge", 0.2657, 0.9759, 0.0078], ["Si", 0.9641, 0.7607, 0.0022], ["Ge", 0.2704, 0.483, 0.997], ["Si", 0.4517, 0.2651, 0.9912], ["Ge", 0.7586, 0.9746, 0.0029], ["Si", 0.482, 0.7772, 0.9979], ["Ge", 0.7502, 0.4765, 0.0087], ["Ti", 0.9257, 0.2339, 0.8936], ["Ti", 0.0274, 0.4296, 0.6847], ["O", 0.9773, 0.1083, 0.8573], ["O", 0.6938, 0.2212, 0.639], ["O", 0.6124, 0.5405, 0.6502], ["O", 0.3806, 0.8776, 0.984], ["Ti", 0.1409, 0.4183, 0.8915], ["Ti", 0.4125, 0.8759, 0.7609], ["O", 0.1216, 0.2787, 0.6879], ["Ti", 0.9227, 0.7546, 0.9101], ["Ti", 0.4408, 0.9865, 0.8577], ["O", 0.3425, 0.251, 0.951], ["Ti", 0.3287, 0.7136, 0.5952], ["Ti", 0.9875, 0.4284, 0.5578], ["O", 0.2561, 0.6523, 0.4759], ["O", 0.002, 0.5971, 0.6734], ["O", 0.2565, 0.9939, 0.8669], ["O", 0.883, 0.8924, 0.4583], ["O", 0.922, 0.8242, 0.6435], ["Zr", 0.163, 0.8423, 0.8505], ["O", 0.8422, 0.3697, 0.552], ["O", 0.0101, 0.0797, 0.6209], ["Zr", 0.2975, 0.3434, 0.6804], ["Ti", 0.1554, 0.1506, 0.523], ["Ti", 0.5397, 0.6553, 0.6943], ["O", 0.3828, 0.2864, 0.7397], ["O", 0.2267, 0.482, 0.9403], ["O", 0.3437, 0.3792, 0.5471], ["Ti", 0.0447, 0.1062, 0.8047], ["O", 0.5087, 0.0192, 0.4886], ["Zr", 0.2486, 0.1292, 0.9143], ["Ti", 0.6164, 0.0748, 0.6474], ["O", 0.4748, 0.8346, 0.8847], ["O", 0.6966, 0.1843, 0.774], ["O", 0.8709, 0.3783, 0.452], ["O", 0.5097, 0.5503, 0.4835], ["O", 0.7656, 0.2042, 0.9039], ["O", 0.8656, 0.3774, 0.9891], ["O", 0.185, 0.7279, 0.6345], ["Ti", 0.407, 0.4059, 0.913], ["O", 0.8168, 0.5065, 0.7945], ["Ti", 0.6076, 0.5592, 0.5902], ["O", 0.0902, 0.4722, 0.8351], ["O", 0.3597, 0.8527, 0.5674], ["O", 0.6246, 0.395, 0.585], ["O", 0.3664, 0.3953, 0.453], ["Ti", 0.8743, 0.9944, 0.6004], ["Ti", 0.6056, 0.1688, 0.9125], ["O", 0.1274, 0.2561, 0.8923], ["O", 0.7427, 0.7629, 0.902], ["O", 0.4107, 0.679, 0.6498], ["O", 0.1927, 0.0302, 0.9606], ["Ti", 0.6253, 0.8807, 0.9121], ["O", 0.6783, 0.9918, 0.9521], ["O", 0.4728, 0.5685, 0.8996], ["O", 0.6283, 0.3564, 0.7112], ["Ti", 0.7498, 0.7891, 0.5442], ["O", 0.1673, 0.7858, 0.72], ["O", 0.7441, 0.9664, 0.6392], ["O", 0.6949, 0.5335, 0.9567], ["O", 0.8013, 0.1146, 0.5693], ["O", 0.3407, 0.5833, 0.8088], ["O", 0.3707, 0.8618, 0.4531], ["O", 0.4855, 0.058, 0.6137], ["O", 0.325, 0.0078, 0.7415], ["Zr", 0.8268, 0.3116, 0.7726], ["O", 0.8781, 0.3197, 0.8358], ["O", 0.9912, 0.3678, 0.6284], ["O", 0.9498, 0.1788, 0.7671], ["O", 0.3025, 0.1087, 0.5484], ["Ti", 0.884, 0.4879, 0.8532], ["O", 0.5617, 0.0787, 0.702], ["O", 0.4668, 0.616, 0.5672], ["O", 0.7225, 0.5265, 0.8687], ["Ti", 0.4057, 0.6829, 0.8526], ["O", 0.9424, 0.6414, 0.8708], ["O", 0.3041, 0.3895, 0.8701], ["O", 0.6154, 0.0101, 0.8728], ["O", 0.9026, 0.7784, 0.732], ["O", 0.9871, 0.5816, 0.5841], ["Ti", 0.8085, 0.8453, 0.6888], ["O", 0.5654, 0.7488, 0.9549], ["Ti", 0.0196, 0.6886, 0.6271], ["Ti", 0.6569, 0.0438, 0.7486], ["Ti", 0.7158, 0.2445, 0.5487], ["Ti", 0.6527, 0.5546, 0.8051], ["O", 0.4058, 0.5014, 0.7069], ["Ti", 0.5102, 0.4164, 0.7451], ["Zr", 0.2592, 0.6447, 0.6908], ["O", 0.5676, 0.9153, 0.772], ["O", 0.6607, 0.7641, 0.6875], ["Zr", 0.3489, 0.5419, 0.5176], ["O", 0.2399, 0.6195, 0.5619], ["O", 0.6247, 0.8842, 0.5571], ["O", 0.2105, 0.4856, 0.6589], ["O", 0.2536, 0.7083, 0.8772], ["O", 0.0305, 0.4764, 0.5011], ["O", 0.8857, 0.876, 0.5599], ["O", 0.0196, 0.868, 0.8883], ["Ti", 0.6369, 0.6112, 0.9129], ["O", 0.4416, 0.0979, 0.8114], ["O", 0.5699, 0.4134, 0.8007], ["Zr", 0.4012, 0.2477, 0.5811], ["O", 0.2543, 0.2338, 0.6255], ["O", 0.7884, 0.9835, 0.7221], ["O", 0.7367, 0.7342, 0.4893], ["O", 0.0568, 0.0423, 0.4921], ["O", 0.0825, 0.2628, 0.5613], ["O", 0.0736, 0.9394, 0.7931], ["Zr", 0.4747, 0.9844, 0.5505], ["Ti", 0.3354, 0.148, 0.7722], ["O", 0.1941, 0.1792, 0.7987], ["O", 0.9631, 0.412, 0.9018], ["O", 0.4579, 0.3181, 0.6434], ["O", 0.7272, 0.2257, 0.4908], ["O", 0.5551, 0.1848, 0.5519], ["O", 0.5348, 0.314, 0.8961], ["O", 0.4281, 0.4201, 0.9826], ["O", 0.9764, 0.1978, 0.951], ["O", 0.1036, 0.7084, 0.8019], ["O", 0.8695, 0.8635, 0.9818], ["O", 0.571, 0.2006, 0.9691], ["O", 0.1649, 0.5216, 0.74], ["O", 0.5692, 0.6756, 0.8308], ["O", 0.4119, 0.7406, 0.7262], ["Ti", 0.0844, 0.2268, 0.6259], ["O", 0.597, 0.5786, 0.7458], ["Ti", 0.6151, 0.3614, 0.6511], ["O", 0.0031, 0.6918, 0.9576], ["Ti", 0.0489, 0.8054, 0.7564], ["O", 0.9069, 0.3891, 0.719], ["O", 0.3538, 0.8374, 0.8148], ["Ti", 0.1818, 0.5571, 0.7963], ["O", 0.7345, 0.6523, 0.5772], ["O", 0.4324, 0.0903, 0.9035], ["O", 0.2074, 0.2391, 0.4799]]}, "definitions": "The barrier for holes is the channel's valence edge less the insulator's, and that for electrons is the insulator's conduction edge less the channel's. By our own rule, the glass's valence edge passes over one filled level for every 20 anions, which in oxides usually puts it 0.2 to 0.7 eV under the highest, and with nitrogen can put it further. Its conduction edge passes over up to as many empty levels that are spread over fewer than ten atoms.", "run_times": ["r²SCAN and HSE06 on the channel's crystal in our DFT code (8 atoms): 120 s on 16 vCPUs (Intel Xeon).", "melt, quench and vibrations of the glass with PET-MAD, 6 runs (105 atoms): 916 to 2,461 s each on 4 vCPUs (AMD EPYC, Intel Xeon).", "r²SCAN relaxation of the glass in our DFT code, 6 runs (105 atoms): 199 to 940 s each on 16 vCPUs (AMD EPYC, Intel Xeon).", "levels of the glass in our DFT code, once with HSE06 and twice with dielectric-dependent PBE0, 6 runs (105 atoms): 274 to 733 s each on 16 vCPUs (AMD EPYC, Intel Xeon).", "melt and quench of the insulator on the channel with PET-MAD, 10 runs (224 atoms): 690 to 1,051 s each on 16 vCPUs (AMD EPYC, Intel Xeon).", "r²SCAN relaxation of the stack in our DFT code, 10 runs (224 atoms): 220 to 467 s each on 16 vCPUs (AMD EPYC, Intel Xeon)."]}